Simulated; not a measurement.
{"formula": "IrTa(PO4)3", "space_group": "P1", "property": "band gap", "method": {"name": "HSE06, without phonons or spin–orbit coupling", "program": "The DFT code (and the DFT code for the ground state's spin–orbit coupling)", "known_error": "In our one test on a magnet of a 4d or 5d metal HSE06's gap was about 2 eV wider than the measured one, and in 44 magnetic insulators of 3d metals it missed by 0.7 eV on average."}, "notes": ["The least direct gap is taken within one spin.", "HSE06's band edges were sought on its k-mesh, at points where the ground state's bands lie at or near their edges, and where its own levels pointed to a narrower gap. So a place that symmetry doesn't fix is usually taken from those bands, and is only rough.", "HSE06 with spin–orbit coupling isn't set up here for magnets.", "Spin–orbit coupling, which is left out, may change this gap.", "An atomic sphere holds only a third to three quarters of a 4d or 5d ion's spin.", "Coordinates of k are in the reciprocal axes of the conventional cell.", "The remaining notes are on the crystal's structure and ground state.", "The ground state's two gaps alone don't show whether spin–orbit coupling has inverted the bands.", "The magnetic orders were compared without spin–orbit coupling, which is strong on Ir, and can change which is lowest.", "r²SCAN can choose the wrong magnetic order, or give one to a crystal that really has none."], "caution": "Some of these results are doubtful; see the notes after them.", "values": {"band_gap_eV": 1.67, "gap_type": "indirect, but nearly direct", "valence_top_at": "zone-boundary point k = (0, 0, 0.5)", "conduction_bottom_at": "near k = (−0.2, 0.3, 0.33)", "least_direct_gap_eV": 1.69, "least_direct_gap_at": "zone-boundary point k = (0, 0, 0.5)", "band_gap_with_spin_orbit_eV": null, "sizes_of_the_largest_moments_within_atomic_spheres_μB": {"Ir": 0.51}}, "structure": {"cell": {"a": 8.419, "b": 8.425, "c": 8.858, "alpha": 61.61, "beta": 61.73, "gamma": 60.17}, "sites": [["Ir", "1a", 0, 0, 0], ["Ir", "1a", 0.496, 0.4962, 0.5128], ["Ta", "1a", 0.2155, 0.2123, 0.3587], ["Ta", "1a", 0.7098, 0.7076, 0.8758], ["P", "1a", 0.1148, 0.8123, 0.6957], ["P", "1a", 0.3146, 0.6114, 0.1933], ["P", "1a", 0.3784, 0.1136, 0.6955], ["P", "1a", 0.6116, 0.8832, 0.1934], ["P", "1a", 0.8145, 0.3767, 0.6947], ["P", "1a", 0.885, 0.3138, 0.1916], ["O", "1a", 0.0863, 0.2434, 0.2083], ["O", "1a", 0.1386, 0.8337, 0.8458], ["O", "1a", 0.155, 0.9752, 0.5192], ["O", "1a", 0.17, 0.8149, 0.1572], ["O", "1a", 0.1846, 0.1389, 0.8445], ["O", "1a", 0.2465, 0.4615, 0.212], ["O", "1a", 0.2479, 0.6146, 0.6799], ["O", "1a", 0.337, 0.5561, 0.3752], ["O", "1a", 0.3541, 0.1523, 0.5185], ["O", "1a", 0.4574, 0.2517, 0.6752], ["O", "1a", 0.4646, 0.0841, 0.2086], ["O", "1a", 0.5078, 0.5925, 0.0406], ["O", "1a", 0.5293, 0.9082, 0.7413], ["O", "1a", 0.5465, 0.7397, 0.3736], ["O", "1a", 0.5964, 0.8617, 0.0383], ["O", "1a", 0.616, 0.4565, 0.6755], ["O", "1a", 0.739, 0.3387, 0.3697], ["O", "1a", 0.8163, 0.8578, 0.1611], ["O", "1a", 0.8218, 0.5305, 0.7383], ["O", "1a", 0.8282, 0.1852, 0.8471], ["O", "1a", 0.8618, 0.1698, 0.1525], ["O", "1a", 0.8666, 0.5053, 0.0353], ["O", "1a", 0.9076, 0.8252, 0.7396], ["O", "1a", 0.9777, 0.3502, 0.5193]], "relaxed_in": "r²SCAN", "starting_structure": "a guess, made by putting other elements into another crystal's structure, and relaxing or resizing it with learned potentials"}, "ground_state": {"method": "r²SCAN", "program": "The DFT code, and the DFT code for spin–orbit coupling, in r²SCAN's locally collinear form", "energy_above_hull_meV_per_atom": 6, "band_gap_eV": 0.37, "band_gap_with_spin_orbit_eV": 0.53, "magnetic_order": "ferromagnetic", "kind_of_order_is_decided_in_this_method": false}, "notes_on_the_results": {"notes": ["Both edges belong to the minority spin.", "HSE06 can hold up moments and open a false gap in a compound of a 4d or 5d metal that is really a metal, as many ruthenates and molybdates are.", "The remaining notes are on the crystal's structure and ground state.", "The crystal's structure is within 0.1 Å of space group R3.", "The crystal's relaxation began in space group R3c with 34 atoms in the primitive cell, and didn't keep that symmetry.", "The magnetic order is undecided, since the lowest states are too close to rank with confidence.", "The gap depends on the order: in r²SCAN and on the same k-points, another state, with opposed spins and no net moment, has a gap that is 0.08 eV wider.", "Spin–orbit coupling takes the ground state's largest spin moment from 0.47 to 0.08 μB.", "The two runs' gaps are 0.53 eV with the coupling and 0.39 eV without it. The gap with the coupling is given as it stands, so its difference from the ground state's own gap includes the change of PAW data. With the coupling, single spins ended up to 96° from their starting order and axis, so its changes include that.", "With spin–orbit coupling, Ir's spin density can point many ways within each atom, and r²SCAN has no unique form for that. The run with it takes the locally collinear form, which follows the spin's direction at each point. The gap and Ir's spin can depend strongly on that choice, and on the code. The projected form, which is the DFT code's default and takes only the spin along one axis, tends to give narrower gaps, and the multicollinear form wider ones. None is known to be the most accurate."]}, "run_times": {"this_property": ["HSE06 single point with band energies (34 atoms, 3×3×3 k-mesh, bands at 10 k-points, spin-polarised): 2.8 min on 32 vCPUs (AMD EPYC)."]}}